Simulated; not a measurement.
{"formula": "LiHo3Ge2O8F2", "space_group": "C2/c", "property": "point defect", "of": {"defect": "F vacancy"}, "method": {"name": "HSE06 supercell at one k-point, with the atoms held where r²SCAN left them after a search in PBEsol, and corrected for its size", "program": "VASP 6.6.1, with our DFT code for the band gap and the permittivities, and pydefect 0.10.1 for the correction", "known_error": "Seven anion vacancies' levels were 0.5 eV from measured ones on average."}, "notes": ["Charges from +1 to −1 were calculated, in a supercell of 96 atoms whose images lie 11.6 Å apart. There, at one mean-value k-point, away from Γ, VASP relaxed six defect structures with PBEsol, and then, with r²SCAN, the best at each charge that the defect held. A relaxation stops, often at its first step in the second functional, once it is predicted to gain under 4 meV more in the first or 8 meV in the second, and that gain is counted. One that runs out of steps may have up to 50 meV left. The size correction (after Kumagai and Oba) uses a static permittivity of 11.4 to 16.5 by axis.", "The remaining notes are on the crystal's structure and ground state.", "Ho is calculated as trivalent, with its 4f electrons held in the core, so their moment and levels are left out. Its PAW file is pslibrary's, regenerated with an added f projector that was set by agreement with VASP.", "The gap in r²SCAN is usually too narrow, but the 4f levels that are left out, above all Pr's and Tb's, can really lie inside a wide gap, and make the real one narrower still."], "caution": "Some of these results are doubtful; see the notes after them.", "structure": {"cell": {"a": 17.533, "b": 5.04, "c": 11.574, "beta": 130.71}, "sites": [["Li", "4c", 0.25, 0.25, 0], ["Ho", "4e", 0, 0.7104, 0.25], ["Ho", "8f", 0.1212, 0.2939, 0.1496], ["Ge", "8f", 0.1455, 0.2645, 0.4901], ["O", "8f", 0.0329, 0.4229, 0.4283], ["O", "8f", 0.1321, 0.0796, 0.9756], ["O", "8f", 0.1556, 0.4313, 0.3665], ["O", "8f", 0.2285, 0.4055, 0.6712], ["F", "8f", 0.0701, 0.0929, 0.6676]], "relaxed_in": "r²SCAN", "starting_structure": "a measured one from the Crystallography Open Database"}, "values": {"host_band_gap_eV": 6.18, "stable_charges": [1, 0, -1], "further_charges_may_be_stable": true, "transition_levels": [{"charges": "+1/0", "above_valence_band_eV": 5.0, "below_conduction_band_eV": 1.18}, {"charges": "0/-1", "above_valence_band_eV": 5.88, "below_conduction_band_eV": 0.3}]}, "ground_state": {"method": "r²SCAN", "program": "our DFT code", "energy_above_hull_meV_per_atom": 7, "magnetic_order_without_4f_moments": "none"}, "notes_on_the_results": {"notes": ["VASP then ran HSE06 on three of the defect's structures and on the perfect cell, with the atoms held. Those are the states that were stable in r²SCAN or might become so, and the hybrid hasn't tested any other charge. The valence-band top is the perfect cell's highest level, moved by r²SCAN's step from its k-point to the true top, and the gap of 6.2 eV is HSE06's by our DFT code. The 4f electrons of Ho are held in the core, so any band edge, level or trapping that they would bring is left out.", "As the Fermi level rises through the gap, the defect's charge goes from +1 to 0, then −1. (+1/0) lies 5.00 eV above the valence-band top and 1.18 eV below the conduction-band bottom. (0/−1) lies 5.88 eV above the valence-band top and 0.30 eV below the conduction-band bottom.", "Counting from the valence-band top, the study from r²SCAN's energies, in the same gap, has (+1/0) at 4.90 eV; (0/−1) at 5.79 eV.", "At a charge of +1, its 2 nearest Ho (at first 2.22 Å away) move about 0.2 Å outwards. At a charge of 0, with one unpaired electron and 69% of the atoms' spin on two Ho, its 2 nearest Ho (at first 2.22 Å away) move by under 0.05 Å on average. At a charge of −1, its 2 nearest Ho (at first 2.22 Å away) move about 0.05 Å inwards.", "The study in r²SCAN has these doubts, which the hybrid hasn't tested. With the Fermi level at the conduction-band bottom, O on F's site and a distant vacancy of O together cost 2.7 eV less, so there this vacancy may turn into such a pair.", "In the study in r²SCAN, the last electron at a charge of −1 is bound hardly more deeply, if at all, than one that traps itself in the perfect crystal, which gains 0.81 eV with its self-interaction avoided. So it may belong or pass to the host, and that charge may not be stable. HSE06 often makes so wide a gap too narrow, by a few tenths of an eV or, in the widest, by over 2 eV, so levels may lie further from one edge or both than is given, and one just inside the true gap may be missed."]}, "run_times": {"this_property": ["Our DFT code, r²SCAN single point (32 atoms, 24 k-points): 35 s on 4 vCPUs (Intel Xeon).", "Our DFT code, HSE06 single point (32 atoms, 24 k-points): 2.0 min on 16 vCPUs (AMD EPYC).", "Our DFT code, r²SCAN single point with band energies (32 atoms, 72 k-points, bands at 4 k-points): 17 s on 16 vCPUs (Intel Xeon).", "Our DFT code, r²SCAN DFPT Γ-point phonons, permittivity and Born charges with their ground state (32 atoms, 24 k-points, 24-point k-mesh for the field's response in a reduced basis): 26 min on 16 vCPUs (Intel Xeon).", "pydefect, finite-size charge corrections, 7 runs: 2 to 3 s each on 4 vCPUs (AMD EPYC), summing to 16 s.", "Its runs, timed or not, include those on the perfect crystal, and the semilocal search for the defect's structures."]}}